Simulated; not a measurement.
{"formula": "C18H6Ag2N14", "space_group": "P2_1/c", "property": "Bader charges", "method": {"name": "r²SCAN+rVV10, with Bader's analysis of the density", "program": "our DFT code", "known_error": "In our tests on over 100 crystals, our DFT code's and VASP's mean charges of an element differed by 0.01 e in the median, and by about 0.3 e at most, in perchlorates, where our DFT code's match a calculation with all the electrons."}, "notes": ["Sites are numbered by element in the order of the structure's list, and are given only where an element's atoms differ by 0.05 e or more.", "A Bader charge is not an oxidation state: in a salt it's usually smaller, and in an alloy it also counts how the atoms share the space.", "Our own script averages the atoms' charges, and gives any maximum of the density on a bond between two like atoms of a non-metal or metalloid to those atoms."], "caution": "The crystal's structure or ground state is in some doubt; see the notes after the results.", "values": {"mean_charges_e": {"Ag": 0.76, "C": 0.73, "N": -1.1, "H": 0.12}, "charges_of_unlike_sites_e": {"C1": 0.35, "C2": 0.94, "C3": 0.95, "C4": 0.95, "C5": 0.55, "C6": -0.01, "C7": 1.21, "C8": 0.58, "C9": 1.08, "N1": -1.32, "N2": -1.32, "N3": -1.32, "N4": -1.29, "N5": -0.61, "N6": -0.59, "N7": -1.26}, "mean_basin_volumes_Å3": {"Ag": 19.3, "C": 9.3, "N": 16.0, "H": 5.9}}, "structure": {"cell": {"a": 6.708, "b": 8.426, "c": 16.798, "beta": 94.7}, "sites": [["Ag", "4e", 0.2013, 0.1479, 0.4257], ["C", "4e", 0.0121, 0.1251, 0.147], ["C", "4e", 0.024, 0.5195, 0.6071], ["C", "4e", 0.0662, 0.7407, 0.8933], ["C", "4e", 0.0857, 0.1362, 0.227], ["C", "4e", 0.3159, 0.5158, 0.0966], ["C", "4e", 0.3716, 0.5222, 0.1777], ["C", "4e", 0.4415, 0.235, 0.5924], ["C", "4e", 0.4652, 0.1111, 0.712], ["C", "4e", 0.4758, 0.1225, 0.0434], ["N", "4e", 0.0351, 0.6407, 0.5743], ["N", "4e", 0.1292, 0.6291, 0.9273], ["N", "4e", 0.153, 0.1458, 0.2928], ["N", "4e", 0.3496, 0.1136, 0.5538], ["N", "4e", 0.4577, 0.1404, 0.9636], ["N", "4e", 0.482, 0.0147, 0.919], ["N", "4e", 0.5017, 0.2402, 0.6697], ["H", "4e", 0.241, 0.6136, 0.0645], ["H", "4e", 0.3444, 0.625, 0.2137], ["H", "4e", 0.4896, 0.6133, 0.7243]], "relaxed_in": "r²SCAN+rVV10", "starting_structure": "a measured one from the Crystallography Open Database"}, "ground_state": {"method": "r²SCAN+rVV10", "program": "our DFT code", "energy_above_hull_meV_per_atom": 420, "magnetic_order": "none"}, "notes_on_the_results": {"notes": ["The remaining notes are on the crystal's structure and ground state.", "At its size, the gap in r²SCAN+rVV10 is typically 20 to 40% too narrow, by our tests, and can be under half the real one."]}, "run_times": {"this_property": ["Our DFT code, r²SCAN+rVV10 single point with Bader charges (80 atoms, 48 k-points): 60 s on 16 vCPUs (AMD EPYC)."]}}